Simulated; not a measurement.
{"formula": "Ba4Cu3TiO9", "space_group": "Pm-3n", "property": "Bader charges", "method": {"name": "r²SCAN+U (U = 3 eV on Cu and 1.4 eV on Ti), with Bader's analysis of the density", "program": "our DFT code", "known_error": "In our tests on over 100 crystals, our DFT code's and VASP's mean charges of an element differed by 0.01 e in the median, and by about 0.3 e at most, in perchlorates, where our DFT code's match a calculation with all the electrons."}, "notes": ["A Bader charge is not an oxidation state: in a salt it's usually smaller, and in an alloy it also counts how the atoms share the space.", "Our own script averages the atoms' charges, and gives any maximum of the density on a bond between two like atoms of a non-metal or metalloid to those atoms.", "The remaining notes are on the crystal's structure and ground state.", "In our tests on ten oxides and oxychlorides of divalent Cu, the gap in r²SCAN with a U missed measured ones by 0.4 eV on average, and was from 1.0 too narrow to 0.4 too wide.", "r²SCAN+U can choose the wrong magnetic order, or give one to a crystal that really has none."], "values": {"mean_charges_e": {"Ba": 1.53, "Cu": 1.01, "Ti": 2.33, "O": -1.28}, "mean_basin_volumes_Å3": {"Ba": 22.1, "Cu": 12.6, "Ti": 7.0, "O": 12.5}}, "structure": {"cell": {"a": 7.892}, "sites": [["Ba", "8e", 0.25, 0.25, 0.25], ["Cu", "6b", 0, 0.5, 0.5], ["Ti", "2a", 0, 0, 0], ["O", "6c", 0.25, 0, 0.5], ["O", "12f", 0.2528, 0, 0]], "relaxed_in": "r²SCAN+U (U = 3 eV on Cu and 1.4 eV on Ti)", "starting_structure": "a calculated one from the Materials Project"}, "ground_state": {"method": "r²SCAN+U", "program": "our DFT code", "energy_above_hull_meV_per_atom": 20, "magnetic_order": "antiferromagnetic"}, "run_times": {"this_property": ["Our DFT code, r²SCAN+U single point with Bader charges (34 atoms, 5×5×5 k-mesh, spin-polarised): 40 s on 16 vCPUs (AMD EPYC)."]}}